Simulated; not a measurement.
{"formula": "Tl3TaS4", "space_group": "I-43m", "property": "relaxed structure and ground state", "method": {"name": "r²SCAN-L", "program": "VASP 6.6.1", "in_general": "The crystal is relaxed with density functional theory in VASP, a plane-wave PAW code, using r²SCAN-L, a meta-GGA functional that takes the density's Laplacian in place of the orbitals' kinetic energy, with spin. DFT starts from a learned potential's guess (PET-MAD or PET-OMat) where that lies near the starting structure, and from the starting structure too where the guess goes far. A few collinear magnetic orders are tried wherever a moment survives, and the relaxation keeps the starting symmetry unless such an order lowers it. All this is at 0 K, for perfectly ordered crystals, without zero-point energy, spin–orbit coupling, a Hubbard U or long-range dispersion forces. VASP gives the energies, forces and stresses, and our own optimiser moves the atoms and the cell, with the stress corrected for the finite cutoff. With moments it converges badly in VASP at these settings. In our tests on 16 small magnets a tenth of its runs failed, and only four crystals had a result after four or more hours on 16 CPUs. Four elements that it doesn't take here converged in it to energies that seem too low by over 0.1 eV per atom, and a compound could do the same.", "caveats": ["Spin–orbit coupling, which is left out, may narrow this gap. In our tests on 202 insulators with thallium, pooled over methods from PBE and r²SCAN to hybrids and G₀W₀, it took 0.15 eV off the gap in the median, and up to 1.0.", "In our tests this functional took one or more elements, which it isn't run on, to energies that seem too low by over 0.1 eV per atom. A compound could do the same."]}, "structure": {"cell": {"a": 7.771}, "sites": [["Tl", "6b", 0, 0.5, 0.5], ["Ta", "2a", 0, 0, 0], ["S", "8c", 0.1697, 0.1697, 0.1697]], "relaxed_in": "r²SCAN-L", "starting_structure": "a measured one from the Crystallography Open Database", "before_relaxation": {"space_group": "I-43m", "cell": {"a": 7.67}, "sites": [["Tl", "6b", 0, 0.5, 0.5], ["Ta", "2a", 0, 0, 0], ["S", "8c", 0.18, 0.18, 0.18]]}}, "values": {"volume_Å3_per_atom": 29.33, "density_g_per_cm3": 6.53, "formation_energy_eV_per_atom": -0.833, "band_gap_eV": 2.74, "least_direct_gap_eV": 2.84, "magnetic_order": "none"}, "measured": ["Measured at an unlisted temperature: a = 7.670 Å (Crevecoeur, Acta Crystallographica 17, 757, 1964; COD 2310548). The relaxed volume is 4.0% larger. In the measured cell, the relaxed fractional coordinates put every atom within 0.14 Å of its measured place. One Ta atom's 4 nearest S in the measured crystal lie at a mean of 2.39 Å, and in the relaxed one the same atoms lie at a mean of 2.28 Å. Either the calculation or the measurement may be at fault, since published coordinates are often much less sure than the cell."], "notes_on_the_results": {"notes": ["Relaxed Tl₃TaS₄: space group I-43m, 8 atoms in the primitive cell, 29.33 Å³ per atom, 6.53 g/cm³", "Neighbours: Tl has 4 S at 3.17 Å [TlS₄, with angles of 72 and 131°]. Ta has 4 S at 2.28 Å [TaS₄ tetrahedron]. S has 1 Ta at 2.28 Å and 3 Tl at 3.17 Å. The shortest Tl–Tl distance is 3.89 Å and Tl–Ta 3.89 Å.", "Formation energy: −0.833 eV per atom, from hcp Tl (space group P6_3/mmc), bcc Ta (space group Im-3m) and orthorhombic S₈ (space group Fddd).", "Magnetism: no moments survive from a start with parallel spins.", "Band gap (r²SCAN-L): 2.74 eV, indirect, from N to H. The least direct gap is 2.84 eV, at H. Spin–orbit coupling, which is left out, may narrow this gap. In our tests on 202 insulators with thallium, pooled over methods from PBE and r²SCAN to hybrids and G₀W₀, it took 0.15 eV off the gap in the median, and up to 1.0."]}, "run_times": {"this_calculation": ["VASP, r²SCAN-L single point (8 atoms, 3×3×3 k-mesh, spin-polarised, light settings): 2.8 min on 4 vCPUs (AMD EPYC).", "The learned potential PET-OMat, finite-difference Hessian to precondition DFT's relaxation, 2 runs (8 atoms): 10 to 13 s each on 4 vCPUs (AMD EPYC).", "VASP, r²SCAN-L relaxation (8 atoms, 3×3×3 k-mesh, 3 steps): 20 min on 4 vCPUs (AMD EPYC).", "VASP, r²SCAN-L relaxation (8 atoms, 5×5×5 k-mesh, 3 steps): 18 min on 16 vCPUs (AMD EPYC).", "VASP, r²SCAN-L single point with band energies (8 atoms, 4×4×4 k-mesh, bands at 29 k-points): 7.0 min on 4 vCPUs (AMD EPYC).", "Together these used 6.9 vCPU-hours."]}}